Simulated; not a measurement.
{"formula": "KAl2O2(PO4)", "space_group": "C2/c", "property": "spin–orbit splittings at the band edges", "method": {"name": "r²SCAN with spin–orbit coupling", "program": "dft", "known_error": "In our tests on 11 semiconductors with no atom heavier than tellurium, r²SCAN's split-off energies were typically 5% under the measured ones (in Carrier and Wei, arXiv:cond-mat/0403409), while its gaps are usually too narrow, and its spin splittings have had only one test against measurement (Sakano et al., arXiv:1205.3005)."}, "notes": ["The bands, and so the gap, were made self-consistent with spin–orbit coupling, with no atom moved.", "The crystal has an inversion, which with time reversal keeps every level twofold, so no band's spins are split.", "Coordinates of k are in the reciprocal axes of the conventional cell.", "The remaining notes are on the crystal's structure and ground state.", "The gap in r²SCAN is typically 20 to 30% too narrow, by our tests."], "values": {"r²SCAN_gap_without_the_coupling_eV": 5.37, "r²SCAN_gap_with_the_coupling_eV": 5.37, "valence_top_at": "zone-boundary point k = (0, 1, 0)", "conduction_bottom_at": "Γ", "valence_spin_splitting_meV": 0, "valence_spin_splitting_coefficient_α_eV_Å": 0, "conduction_spin_splitting_meV": 0, "conduction_spin_splitting_coefficient_α_eV_Å": 0}, "structure": {"cell": {"a": 8.302, "b": 11.171, "c": 5.852, "beta": 112.33}, "sites": [["K", "4e", 0, 0.1003, 0.25], ["Al", "8f", 0.1238, 0.4231, 0.1424], ["P", "4e", 0, 0.7966, 0.25], ["O", "8f", 0.0668, 0.2786, 0.9852], ["O", "8f", 0.1258, 0.455, 0.4472], ["O", "8f", 0.1428, 0.1186, 0.7385]], "relaxed_in": "r²SCAN", "starting_structure": "a calculated one from the Alexandria database"}, "ground_state": {"method": "r²SCAN", "program": "dft", "energy_above_hull_meV_per_atom": 52, "magnetic_order": "none"}, "notes_on_the_results": {"notes": ["Without the coupling, neither edge is a threefold level that lies clear of the other bands, so no split-off energy is given."]}, "run_times": {"this_property": ["r²SCAN+SOC single point with band energies (20 atoms, 36 k-points, with a search for the band edges over many further k-points): 16 s on 16 vCPUs (Intel Xeon)."]}}